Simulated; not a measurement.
{"formula": "MnSe2", "space_group": "Pa-3", "property": "relaxed structure and ground state", "method": {"name": "SCAN", "program": "VASP 6.6.1", "in_general": "The crystal is relaxed with density functional theory in VASP, a plane-wave PAW code, using SCAN, a meta-GGA functional, with spin. DFT starts from a learned potential's guess (PET-MAD or PET-OMat) where that lies near the starting structure, and from the starting structure too where the guess goes far. A few collinear magnetic orders are tried wherever a moment survives, and the relaxation keeps the starting symmetry unless such an order lowers it. All this is at 0 K, for perfectly ordered crystals, without zero-point energy, spin–orbit coupling, a Hubbard U or long-range dispersion forces. VASP gives the energies, forces and stresses, and our own optimiser moves the atoms and the cell, with the stress corrected for the finite cutoff."}, "structure": {"cell": {"a": 6.386}, "sites": [["Mn", "4a", 0, 0, 0], ["Se", "8c", 0.3921, 0.3921, 0.3921]], "relaxed_in": "SCAN", "starting_structure": "a measured one from the Crystallography Open Database", "before_relaxation": {"space_group": "Pa-3", "cell": {"a": 6.417}, "sites": [["Mn", "4a", 0, 0, 0], ["Se", "8c", 0.393, 0.393, 0.393]]}}, "values": {"volume_Å3_per_atom": 21.7, "density_g_per_cm3": 5.43, "formation_energy_eV_per_atom": -0.558, "band_gap_eV": 0.73, "least_direct_gap_eV": 0.99, "magnetic_order": "antiferromagnetic", "net_spin_moment_μB_per_formula_unit": 0.0, "largest_atomic_spin_moment_μB": 4.33}, "measured": ["Measured at an unlisted temperature: a = 6.417 Å (Elliott, Journal of the American Chemical Society, 1937; COD 1010097). Cells that old were often given in kX units, and so may be 0.2% too short. The relaxed volume is 1.4% smaller. In the measured cell, the relaxed fractional coordinates put every atom within 0.01 Å of its measured place."], "notes_on_the_results": {"notes": ["Relaxed MnSe₂: space group Pa-3, 12 atoms in the primitive cell, 21.70 Å³ per atom, 5.43 g/cm³", "Neighbours: Mn has 6 Se at 2.69 Å [MnSe₆ octahedron, angles 86 to 94°]. Se has 1 Se at 2.39 Å and 3 Mn at 2.69 Å.", "DFT ends in this structure both from the starting structure and from a learned potential's guess.", "Formation energy: −0.558 eV per atom, from antiferromagnetic δ-Mn (space group Im-3m, not its usual form) and trigonal Se (space group P3_121).", "Magnetism: antiferromagnetic, with no net moment. Spins are opposed in 2/3 of the Mn–Mn pairs at 4.52 Å and in 1/3 at 6.39 Å. The moments within atomic spheres, whose radii are about 0.4 of each atom's shortest bond and so grow with it, are Mn ±4.33 μB.", "This is the lowest state found from 11 collinear starts. On one structure close to the final one, rougher runs with fewer k-points give the states these energies in meV per Mn, by the share of Mn–Mn pairs that are opposed: this order (2/3 at 4.52 Å and 1/3 at 6.39 Å), −115; 2/3 at 4.52 Å and none at 6.39 Å, −111; half at 4.52 Å and all at 6.39 Å, −96; 1/3 at 4.52 Å and 1/3 at 6.39 Å, −68; parallel, 0. With each relaxed and with the full k-points, this state lies 109 meV per Mn below parallel spins. In the rougher runs, another order has nearly this one's energy, and a gap in SCAN that is about 0.4 eV narrower. In the list, the state at 0 is a metal.", "Band gap (SCAN): 0.73 eV, indirect. The least direct gap is 0.99 eV. That is in the zone of the magnetic cell, which is twice as large as the crystal's primitive cell and folds its bands."]}, "run_times": {"this_calculation": ["VASP, SCAN single point, 10 runs (12 atoms, spin-polarised, light settings): from 4.4 min (32 k-points) to 8.1 min (128 k-points) on 4 vCPUs (AMD EPYC), summing to 64 min.", "VASP, SCAN single point, 28 runs (spin-polarised): from 4.0 min (12 atoms, 5×5×5 k-mesh, light settings) to 35 min (24 atoms, 64 k-points, light settings) on 16 vCPUs, summing to 6.0 h.", "The learned potential PET-OMat, finite-difference Hessian to precondition DFT's relaxation, 13 runs: from 7 s (12 atoms) to 13 s (24 atoms) on 4 vCPUs (AMD EPYC), summing to 2.1 min.", "VASP, SCAN relaxation, 8 runs (spin-polarised): from 9.3 min (12 atoms, 5×5×5 k-mesh, 3 steps) to 39 min (12 atoms, 5×5×5 k-mesh, 10 steps) on 16 vCPUs, summing to 2.5 h.", "VASP, SCAN relaxation, 5 runs (24 atoms, spin-polarised): from 36 min (18 k-points, 5 steps) to 1.7 h (48 k-points, 13 steps) on 32 vCPUs, summing to 4.8 h.", "VASP, SCAN single point with band energies (24 atoms, 64 k-points, bands at 115 k-points, spin-polarised): 73 min on 32 vCPUs (AMD EPYC).", "Together these used 332 vCPU-hours."]}}